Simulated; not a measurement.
{"formula": "CsNp(PO4)2", "space_group": "P-3", "property": "electric field gradients and quadrupole couplings", "method": {"name": "r²SCAN+U (U = 1 eV on Np)", "program": "dft", "known_error": "In our tests on 74 crystals, none a known magnet or with a U, 83 quadrupole couplings lay typically 10% from the measured ones, but small ones can be far off, and in four salts with nearly degenerate d orbitals Fe's Mössbauer splittings were mostly 1.6 to 3 times too large."}, "notes": ["The gradients are for atoms at rest. Vzz is the tensor's principal value of largest size. A coupling is the size of eQVzz/h, for the isotope's tabulated quadrupole moment Q (Stone, IAEA, INDC(NDS)-0833, 2021). A site's number counts its element's sites in the structure's order.", "Spin–orbit coupling is left out, which can move the gradients at and beside Np. In our tests it moved some heavy elements' by next to nothing, and Bi's in Bi₂Se₃ by over half.", "The gradients are those of the magnetic state, whose order, uneven filling of the orbitals or slight distortion can give a site a gradient or an asymmetry that the structure's symmetry forbids. Where it makes a site's atoms differ, the largest is given. An NQR line leaves out the hyperfine field of that order, which would split it.", "The remaining notes are on the crystal's structure and ground state.", "The ground state's moments on neptunium are the spins alone, without the orbital moments that spin–orbit coupling brings. The real moments on neptunium, and their order, may be quite different, or they may vanish.", "With spin–orbit coupling a gap in r²SCAN+U is usually too narrow, so it needn't be nearer the real one than the gap without.", "r²SCAN+U can choose the wrong magnetic order, or give one to a crystal that really has none."], "caution": "The crystal's structure or ground state is in some doubt; see the notes after the results.", "structure": {"cell": {"a": 5.155, "c": 9.202}, "sites": [["Cs", "1a", 0, 0, 0], ["Np", "1b", 0, 0, 0.5], ["P", "2d", "1/3", "2/3", 0.2943], ["O", "2d", "1/3", "2/3", 0.1335], ["O", "6g", 0.081, 0.3661, 0.3606]], "relaxed_in": "r²SCAN+U (U = 1 eV on Np)", "starting_structure": "a calculated one from the Open Quantum Materials Database"}, "values": {"sites": {"Cs": {"Vzz_1e21_V_per_m2": 8.75, "asymmetry": 0.0, "isotope": "133Cs", "quadrupole_coupling_size_MHz": 0.726, "highest_NQR_line_MHz": 0.155}, "Np": {"Vzz_1e21_V_per_m2": null}, "P": {"Vzz_1e21_V_per_m2": -5.07, "asymmetry": 0.0}, "O1": {"Vzz_1e21_V_per_m2": 7.11, "asymmetry": 0.0, "Vzz_axis": "along c (towards a neighbouring P)", "isotope": "17O", "quadrupole_coupling_size_MHz": 4.4, "highest_NQR_line_MHz": 1.32}, "O2": {"Vzz_1e21_V_per_m2": 8.73, "asymmetry": 0.1, "Vzz_axis": "towards a neighbouring P", "isotope": "17O", "quadrupole_coupling_size_MHz": 5.4, "highest_NQR_line_MHz": 1.62}}}, "ground_state": {"method": "r²SCAN+U", "program": "dft", "energy_above_hull_meV_per_atom": 20, "magnetic_order": "ferromagnetic", "kind_of_order_is_decided_in_this_method": false}, "notes_on_the_results": {"notes": ["In 10²¹ V/m², Vzz comes out as −7.19 (asymmetry 0.00) at Np. That isn't given as a value, since the f shell may be partly filled, and this calculation can't be relied on for which of its orbitals are filled.", "By Löwdin's projections, O1's p orbital along the axis of Vzz holds 1.56 electrons, and the two across it 1.73 each on average; O2's p orbital along the axis of Vzz holds 1.51 electrons, and the two across it 1.73 each on average. These counts move charge from anions to cations, so they compare only between sites with like neighbours, and to about 0.03 electron. In our tests such counts followed large changes of a gradient, but not always those of about 10%.", "The remaining notes are on the crystal's structure and ground state.", "The magnetic order is undecided, since the lowest states are too close to rank with confidence.", "The electrons with a U may settle in several states, and this is the lowest that a search found in this cell."]}, "run_times": {"this_property": ["r²SCAN+U single point with electric field gradients (12 atoms, 196 k-points, spin-polarised): 15 s on 16 vCPUs (Intel Xeon).", "r²SCAN+U single point (12 atoms, 196 k-points, spin-polarised): 18 s on 16 vCPUs (Intel Xeon).", "Together these used 8.8 vCPU-minutes."]}}